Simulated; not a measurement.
{"step": "Ti(N(CH3)2)2(C2H5)Cl* → Ti(N(CH3)2)2(C2H4)Cl* + H*", "face": "γ-TiAl(110)", "about": "Part of a network of reactions for the thermal atomic layer deposition of TiAl on itself. The slab was cut from the crystal at rev-vdW-DF2's lattice (a = 2.808, c = 4.064 Å), and is 8.4 Å thick, with its lowest 57% of atoms held and Al outermost. Its indices are those of the usual four-atom cell, whose a is √2 times that one. In rev-vdW-DF2 it had the lowest surface energy, by only 1 to 3%, of 8 endings of 5 low-index faces that aren't polar, each in its smallest cell, at chemical potentials midway between those of the film's equilibria with its two neighbouring solids. In rev-vdW-DF2's tests of this slab with Cl, CO and an adatom, a finer k-mesh than the energies' moved an energy of adsorption by up to 0.02 eV (1.3%), a wider cell (where the site was the same) by 0.02 eV (1.4%), and more held layers by 0.09 eV (6.0%), where the percentages are of those energies' mean size. The film is taken to be this form of the crystal, though it may grow in another, or be amorphous. The clean slab has no moment in rev-vdW-DF2, but r²SCAN+rVV10 has a magnetic state that is 5 meV an atom lower, which isn't used.", "method": "Plane-wave PAW DFT in our DFT code. rev-vdW-DF2 made the structures and vibrations, from starts that learned potentials proposed, and r²SCAN+rVV10, optB88-vdW and RPBE are single points on those structures. optB88-vdW is close kin to rev-vdW-DF2, so their agreement shows little, and RPBE has no dispersion, so it binds large fragments too weakly. A star marks what is adsorbed. Each fragment is alone in its cell on a clean face, where a film that grows is crowded and rough. Energies are electronic, with no zero-point energy unless they say so. The slab is Al64Ti48, with its lowest 64 atoms held, in a cell of 1.83 nm² by 27.5 Å, with a dipole correction. Its k-mesh is 2×2 shifted for structures and 2×2 shifted for energies, which are extrapolated from a Gaussian smearing of 0.2 eV. Each energy had a search for lower electronic states. rev-vdW-DF2's also tested for a magnet, and the other methods have spin only where it found one. Wavenumbers are with the slab held still, so by the reduced mass the stretch of a bond to one of its atoms is too low, by up to about half where that atom is much the lighter. Reactants and products are each at their lowest found, and apart, from runs that aren't among those timed here. Atoms count as bonded within 1.22 times the sum of their covalent radii plus 0.1 Å, and hollows of different stacking aren't told apart.", "search": "The learned potential PET-MAD began 18 scans and 40 guesses with the bonds half made, and refined the lowest, which it also tried at 24 other places. Another learned potential climbed from 32 copies of the lowest tops. DFT tried 1 of the lowest paths, and a lower one may exist. Moves between sites and conformers are taken to be faster than the step. One calculator jumped between all these structures, which is the likely cause of any warning on its trajectory's energy.", "known_errors": ["Against 15 barriers of small molecules on Ru, Rh, Ir and NiAl, derived from measurements (three are those of functionals that match molecular beams, one of them RPBE), the mean absolute error was 0.41 eV (46% of the mean size) in rev-vdW-DF2, 0.50 (55%) in r²SCAN+rVV10, 0.35 (39%) in optB88-vdW and 0.16 (18%) in RPBE. On average rev-vdW-DF2 put the 7 from the gas 0.56 eV (77%) too low, the 5 splittings on the surface 0.29 eV (31%) too low and the 3 recombinations 0.28 eV (22%) too high. In rev-vdW-DF2, 29 differences between them of over 0.2 eV (0.87 on average) were 58% off, and 86% had the right sign. So rev-vdW-DF2 missed our pass mark (0.2 eV and 25%, with differences under 50% off and 85% right in sign). RPBE met it. Trends between faces are barely tested. No measured case had a halogen, a precursor or a large ligand, or was on Mo or a silicide.", "In all 26 whole reactions that were checked against tabulated enthalpies (of metal halides, carbonyls and RuO₄), all four methods put the way from the gaseous precursor to the film too far uphill, by a mean 1.6 to 1.9 eV a molecule (47% to 57% of the mean size). Their spread doesn't show this error, and how it's shared among the steps is unknown.", "A random 162 steps were searched again on PET-MAD alone, about three times as hard and from another seed. In rev-vdW-DF2 its top was over 0.1 eV lower (about 14% of a typical barrier) in 24, and that much higher in 11. Only 10 of the lower ones were converged saddles that lead to the products, and those were at most 0.5 eV lower.", "As a test of the program alone, VASP made r²SCAN+rVV10 single points on the same structures for 1099 steps of smaller fragments without spin. Its barriers differed from our DFT code's by a mean 0.004 eV (0.6% of their mean size), and by at most 0.03."], "outcome": "The top is a saddle that was converged on DFT's forces, with a negative curvature along its mode. DFT relaxations from its two sides gave the structures before and after it. Those could stop at 0.05 eV/Å, so either may be a shelf and no true minimum.", "top_above_the_reactants_eV": {"rev-vdW-DF2": 0.58, "r²SCAN+rVV10": 0.63, "optB88-vdW": 0.57, "RPBE": 0.59, "range": "0.06 eV, 10% of their mean size (0.06 eV without RPBE)"}, "reaction_energy_eV": {"rev-vdW-DF2": 0.15, "r²SCAN+rVV10": 0.14, "optB88-vdW": 0.14, "RPBE": 0.2, "range": "0.06 eV, 38% of their mean size (0.01 eV without RPBE)", "signs": "agree"}, "rates": {"about": "By transition-state theory, at kT/h over the highest in free energy of the top and the two sides, with no tunnelling, diffusion or count of equivalent paths. Where two fragments meet, a constant is per site, and is to be multiplied by both coverages. The adsorbate's atoms vibrate harmonically on a rigid slab, with imaginary modes and those under 50 cm⁻¹ raised to that, which understates the entropy of what is loosely bound.", "°C": [200, 300, 400], "forward": {"rev-vdW-DF2_zero_point_change_to_the_top_eV": -0.12, "rev-vdW-DF2_prefactor_over_the_top_at_300_°C_per_s": "2.4e+12", "log10_rate_constant_per_s": {"rev-vdW-DF2": [7.5, 8.4, 9.0], "r²SCAN+rVV10": [7.0, 7.9, 8.6], "optB88-vdW": [7.6, 8.5, 9.1], "RPBE": [7.4, 8.3, 8.9], "range": [0.6, 0.6, 0.5], "range_without_RPBE": [0.6, 0.6, 0.5]}}, "backward": {"rev-vdW-DF2_zero_point_change_to_the_top_eV": 0.03, "rev-vdW-DF2_prefactor_over_the_top_at_300_°C_per_s": "4.3e+12", "log10_rate_constant_per_s": {"rev-vdW-DF2": [7.7, 8.6, 9.2], "r²SCAN+rVV10": [7.2, 8.1, 8.8], "optB88-vdW": [7.8, 8.6, 9.2], "RPBE": [8.2, 9.0, 9.5], "range": [1.0, 0.9, 0.7], "range_without_RPBE": [0.6, 0.5, 0.4]}}}, "in_rev-vdW-DF2": {"apart": {"Ti(N(CH3)2)2(C2H5)Cl*": "Ti to 4 Al and 1 Ti; C to 1 Al; N to 1 Al (×2); Cl to 1 Al", "Ti(N(CH3)2)2(C2H4)Cl*": "Ti to 4 Al and 1 Ti; C to 1 Al; N to 1 Al (×2); Cl to 1 Al", "H*": "H to 1 Al and 2 Ti"}, "along_the_path": {"before": {"eV_against_the_top_on_the_structures_mesh": -0.18, "parting_C5–H8_Å": 1.19, "bonded": "Ti to 4 Al and 1 Ti; N to 1 Al (×2); Cl to 1 Al"}, "top": {"eV_against_the_top_on_the_structures_mesh": 0.0, "parting_C5–H8_Å": 1.64, "bonded": "Ti to 4 Al and 1 Ti; H to 1 Al; N to 1 Al (×2); Cl to 1 Al"}, "after": {"eV_against_the_top_on_the_structures_mesh": -0.12, "parting_C5–H8_Å": 3.66, "bonded": "Ti to 4 Al and 1 Ti; H to 1 Al; N to 1 Al (×2); Cl to 1 Al"}}, "at_the_top": {"bonds_to_the_slab_Å": {"Ti1–Al(s)": [2.88, 2.92, 2.94, 3.02], "Ti1–Ti(s)": [2.96], "H8–Al(s)": [1.9], "N13–Al(s)": [1.95], "N22–Al(s)": [1.95], "Cl27–Al(s)": [2.38]}, "own_bonds_Å": {"Ti1–C2": 2.34, "Ti1–C5": 2.53, "C2–C5": 1.39, "Ti1–H8": 1.85, "Ti1–N13": 2.31, "C9–N13": 1.48, "N13–C14": 1.47, "Ti1–N22": 2.29, "C18–N22": 1.48, "N22–C23": 1.48, "Ti1–Cl27": 2.48}, "bader_charge_e": -1.53, "bader_charges_e": {"Ti1": 1.44, "C2": -0.19, "C5": -0.08, "C9": 0.3, "N13": -1.35, "C14": 0.29, "C18": 0.3, "N22": -1.34, "C23": 0.29, "Cl27": -0.78}, "work_function_eV": {"clean": 4.27, "with_it": 3.9}, "d_band_centre_of_the_bonded_atoms_when_clean_eV": 1.13, "largest_move_of_a_slab_atom_Å": 0.18, "wavenumbers_cm-1": "433i 63 77 81 125 154 158 161 178 193 199 209 223 227 238 248 251 268 280 290 308 326 368 384 405 417 450 460 484 500 503 713 797 821 893 896 1010 1016 1020 1068 1069 1091 1093 1104 1123 1126 1194 1198 1202 1248 1379 1382 1401 1409 1413 1421 1421 1426 1437 1437 1440 1448 1455 1456 1506 2815 2862 2882 2883 2905 2913 2922 2929 2991 2992 3026 3027 3054 3074 3134 3151", "structure_Å": "Ti1 0.00 0.00 1.74; C2 -0.51 -0.02 4.02; H3 0.04 -0.88 4.41; H4 -0.15 0.96 4.34; C5 -1.79 -0.18 3.51; H6 -2.30 -1.14 3.58; H7 -2.48 0.67 3.47; H8 -1.81 -0.34 1.88; C9 0.91 3.01 2.86; H10 0.96 2.66 3.91; H11 1.90 2.88 2.41; H12 0.68 4.09 2.86; N13 -0.13 2.28 2.10; C14 -1.42 2.76 2.61; H15 -1.52 3.86 2.47; H16 -1.52 2.58 3.70; H17 -2.26 2.28 2.08; C18 -0.94 -3.02 2.74; H19 -0.77 -4.10 2.62; H20 -1.90 -2.79 2.26; H21 -1.00 -2.81 3.82; N22 0.16 -2.26 2.11; C23 1.40 -2.72 2.76; H24 1.45 -2.40 3.81; H25 1.45 -3.82 2.74; H26 2.29 -2.32 2.25; Cl27 2.35 0.29 2.49; Ti(s) 0.13 0.04 -1.22; Al(s) 2.45 0.80 0.16; Al(s) 0.14 2.49 0.18; Al(s) -2.22 -0.77 0.07; Al(s) 0.10 -2.46 0.17"}}, "notes": ["Whatever has over nine atoms other than H is in a wider cell than the rest. Each energy is taken against its own cell's clean slab.", "Past the top further bonds part, to give TiH(N(CH3)2)2Cl* + C2H4*, so the path doesn't end at the equation's products, and any backward rate follows only from detailed balance."], "run_times": ["a search for a fragment's poses with the learned potential PET-MAD (139 atoms): 2,155 s on 16 vCPUs (Intel Xeon).", "a search for a step's saddles with the learned potential PET-MAD (139 atoms): 1,762 s on 16 vCPUs (AMD EPYC).", "rev-vdW-DF2 search for a saddle and its ends in our DFT code, with the learned potential PET-MAD choosing the steps (139 atoms): 1,361 s on 16 vCPUs (Intel Xeon).", "rev-vdW-DF2 relaxation of a slab in our DFT code (112 atoms): 58 s on 16 vCPUs (AMD EPYC).", "rev-vdW-DF2 single point on a slab in our DFT code, with a search for lower electronic states, 3 runs (112 to 139 atoms): 32 to 1,447 s each on 16 vCPUs (AMD EPYC, Intel Xeon).", "r²SCAN+rVV10 single point on a slab in our DFT code, with a search for lower electronic states, 2 runs (112 to 139 atoms): 96 to 250 s each on 16 vCPUs (AMD EPYC, Intel Xeon).", "optB88-vdW single point on a slab in our DFT code, with a search for lower electronic states, 2 runs (112 to 139 atoms): 53 to 306 s each on 16 vCPUs (AMD EPYC, Intel Xeon).", "RPBE single point on a slab in our DFT code, with a search for lower electronic states, 2 runs (112 to 139 atoms): 35 to 84 s each on 16 vCPUs (AMD EPYC, Intel Xeon).", "searches for saddles and their ends with a learned potential, and not DFT (139 atoms): 29 s on one shared H100.", "rev-vdW-DF2 force constants of an adsorbate by finite differences in our DFT code, 5 runs (139 atoms): 852 to 2,381 s each on 16 vCPUs (AMD EPYC, Intel Xeon)."]}